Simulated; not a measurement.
{"series": "Wet etching of Ge(OH)F₂–OGe(OH)₃, with 3 further water molecules", "what_changes": "the etchant", "about": "These values are gathered from the members' own records, and the series may have further members that aren't given here. A pair of members is compared in the methods that have both. The methods disagree on it if two put it in opposite orders, each by more than any stated margin, and it's otherwise too close to tell if one is within that margin. Signs are counted likewise. A percentage is null where the mean size is within the margin. Agreement between methods doesn't show that they're right.", "quantities": [{"quantity": "the free-energy barrier at 25 °C, in kJ/mol, as the largest rise from the separate reactants, their complex or an intermediate", "methods_and_checks": ["Each cluster is a free molecule, whose name gives the bond that breaks after a dash, or as atoms 1 and 2 of its SMILES, and one step's rate isn't a film's etch rate. The functionals' values are def2-TZVPD single points by PySCF 2.15.1, in SMD water unless another continuum is named, on B3LYP-D4's structures, which a learned potential proposed, and with B3LYP-D4's vibrations. Any CCSD(T) is Psi4 1.11's DLPNO, with MP2's correction to the basis limit and ωB97M-V's solvation. The separate reactants are the cluster alone, and the etchant with its waters, each at 1 mol/L but for water, which is pure. Every method's barrier is along the path whose top is the lowest found by ωB97M-V, though it may start from a minimum beside that path, and every method's highest free energy is on that same path, which needn't be the lowest by the other methods. These calculations missed their check against measurements. ωB97M-V's barriers are 13 kJ/mol (17%) off on average for molecules in water, and order 49 of 53 clearly different pairs rightly, but its differences are about as far off as the measured ones are large. Against films' etch rates it's 27 kJ/mol (30%) off for Si, Ge and their compounds, and 44 (54%) too low for metals' oxides. It orders only 24 of 35 clear pairs of films rightly, and wrongly makes nitride faster than silica in dilute HF, and Ge slower than Si in H₂O₂.", {"for": ["OH⁻", "H₃O⁺ (hydrolysis)"], "about": "Water's own path also runs in such a bath, so a barrier above water's doesn't mean that this etchant slows the step."}, {"for": ["H₃O⁺ (hydrolysis)"], "about": "H₃O⁺ has to stay beside the bond, and one of its own few waters attacks, so its barrier is probably higher than in a bath. "}, {"for": ["HF with H₃O⁺", "HCl"], "about": "The etchant's parts start together, and the cost of bringing them together from a dilute bath is left out."}], "members": [{"member": "water", "note": "Associative.", "ωB97M-V": 22.1, "PBE0-D3(BJ)": 28.8, "r²SCAN-D4": 26.5, "LC-ωPBE-D3(BJ)": 24.1, "ωB97M-V in C-PCM": 24.2}, {"member": "OH⁻", "note": "Associative.", "ωB97M-V": 59.4, "PBE0-D3(BJ)": 57.9, "r²SCAN-D4": 46.9, "LC-ωPBE-D3(BJ)": 58.2, "ωB97M-V in C-PCM": 59.5}, {"member": "H₃O⁺ (hydrolysis)", "note": "Associative.", "PBE0-D3(BJ)": 57.7, "r²SCAN-D4": 46.6, "LC-ωPBE-D3(BJ)": 60.3, "ωB97M-V in C-PCM": 65.3}, {"member": "HF", "note": "Associative.", "ωB97M-V": 42.7, "PBE0-D3(BJ)": 36.4, "r²SCAN-D4": 38.6, "LC-ωPBE-D3(BJ)": 41.3, "ωB97M-V in C-PCM": 50.8}, {"member": "F⁻", "note": "Associative.", "ωB97M-V": 27.4, "PBE0-D3(BJ)": 25.7, "r²SCAN-D4": 19.7, "LC-ωPBE-D3(BJ)": 22.8, "ωB97M-V in C-PCM": 30.9}, {"member": "HF₂⁻", "note": "Associative.", "ωB97M-V": 39.0, "PBE0-D3(BJ)": 34.2, "r²SCAN-D4": 40.9, "LC-ωPBE-D3(BJ)": 38.2, "ωB97M-V in C-PCM": 36.9}, {"member": "HF with H₃O⁺", "note": "Associative. Its zero leaves out the coming together of HF and H₃O⁺ from a dilute bath, whose free energy is +21 kJ/mol by ωB97M-V at 1 mol/L, from three waters round each. Its record lists a doubt.", "PBE0-D3(BJ)": 37.5, "r²SCAN-D4": 43.4, "LC-ωPBE-D3(BJ)": 39.8, "ωB97M-V in C-PCM": 56.2}, {"member": "H₃PO₄", "note": "Associative.", "ωB97M-V": 37.4, "PBE0-D3(BJ)": 30.7, "r²SCAN-D4": 33.3, "LC-ωPBE-D3(BJ)": 35.0, "ωB97M-V in C-PCM": 40.9}, {"member": "HCl", "note": "Associative. Its zero leaves out the coming together of Cl⁻ and H₃O⁺ from a dilute bath, whose free energy is +22 kJ/mol by ωB97M-V at 1 mol/L, from three waters round each.", "ωB97M-V": 25.6, "PBE0-D3(BJ)": 31.5, "r²SCAN-D4": 26.5, "LC-ωPBE-D3(BJ)": 27.2, "ωB97M-V in C-PCM": 23.1}, {"member": "H₂O₂, keeping its O–O bond", "note": "Associative. Its record lists a doubt.", "PBE0-D3(BJ)": 34.4, "r²SCAN-D4": 24.7, "LC-ωPBE-D3(BJ)": 35.8, "ωB97M-V in C-PCM": 26.1}]}, {"quantity": "the path's highest free energy above the separate reactants at 25 °C, in kJ/mol", "methods_and_checks": ["Each cluster is a free molecule, whose name gives the bond that breaks after a dash, or as atoms 1 and 2 of its SMILES, and one step's rate isn't a film's etch rate. The functionals' values are def2-TZVPD single points by PySCF 2.15.1, in SMD water unless another continuum is named, on B3LYP-D4's structures, which a learned potential proposed, and with B3LYP-D4's vibrations. Any CCSD(T) is Psi4 1.11's DLPNO, with MP2's correction to the basis limit and ωB97M-V's solvation. The separate reactants are the cluster alone, and the etchant with its waters, each at 1 mol/L but for water, which is pure. Every method's barrier is along the path whose top is the lowest found by ωB97M-V, though it may start from a minimum beside that path, and every method's highest free energy is on that same path, which needn't be the lowest by the other methods. These calculations missed their check against measurements. ωB97M-V's barriers are 13 kJ/mol (17%) off on average for molecules in water, and order 49 of 53 clearly different pairs rightly, but its differences are about as far off as the measured ones are large. Against films' etch rates it's 27 kJ/mol (30%) off for Si, Ge and their compounds, and 44 (54%) too low for metals' oxides. It orders only 24 of 35 clear pairs of films rightly, and wrongly makes nitride faster than silica in dilute HF, and Ge slower than Si in H₂O₂.", {"for": ["OH⁻", "H₃O⁺ (hydrolysis)"], "about": "Water's own path also runs in such a bath, so a barrier above water's doesn't mean that this etchant slows the step."}, {"for": ["H₃O⁺ (hydrolysis)"], "about": "H₃O⁺ has to stay beside the bond, and one of its own few waters attacks, so its barrier is probably higher than in a bath. "}, {"for": ["HF with H₃O⁺", "HCl"], "about": "The etchant's parts start together, and the cost of bringing them together from a dilute bath is left out."}], "members": [{"member": "water", "ωB97M-V": 11.4, "PBE0-D3(BJ)": 13.0, "r²SCAN-D4": 4.0, "LC-ωPBE-D3(BJ)": 14.7, "ωB97M-V in C-PCM": 10.4}, {"member": "OH⁻", "ωB97M-V": -18.6, "LC-ωPBE-D3(BJ)": -8.1}, {"member": "H₃O⁺ (hydrolysis)", "PBE0-D3(BJ)": 57.7, "r²SCAN-D4": 46.6, "LC-ωPBE-D3(BJ)": 60.3, "ωB97M-V in C-PCM": 65.3}, {"member": "HF", "ωB97M-V": 20.4, "PBE0-D3(BJ)": 17.3, "r²SCAN-D4": 8.0, "LC-ωPBE-D3(BJ)": 21.2}, {"member": "F⁻", "ωB97M-V": 5.0, "PBE0-D3(BJ)": 1.8, "r²SCAN-D4": -8.5, "LC-ωPBE-D3(BJ)": 9.7, "ωB97M-V in C-PCM": -6.2}, {"member": "HF₂⁻", "ωB97M-V": 18.7, "PBE0-D3(BJ)": 12.6, "r²SCAN-D4": 4.3, "LC-ωPBE-D3(BJ)": 24.6, "ωB97M-V in C-PCM": 13.6}, {"member": "HF with H₃O⁺", "ωB97M-V": 27.9, "PBE0-D3(BJ)": 25.7, "r²SCAN-D4": 19.5, "LC-ωPBE-D3(BJ)": 30.3}, {"member": "H₃PO₄", "ωB97M-V": 13.3, "PBE0-D3(BJ)": 9.1, "r²SCAN-D4": 3.5, "LC-ωPBE-D3(BJ)": 13.5, "ωB97M-V in C-PCM": 10.5}, {"member": "HCl", "ωB97M-V": 14.8, "PBE0-D3(BJ)": 19.2, "r²SCAN-D4": 12.8, "LC-ωPBE-D3(BJ)": 18.4, "ωB97M-V in C-PCM": 21.7}, {"member": "H₂O₂, keeping its O–O bond", "ωB97M-V": 27.6, "PBE0-D3(BJ)": 32.0, "r²SCAN-D4": 16.7, "LC-ωPBE-D3(BJ)": 35.8, "ωB97M-V in C-PCM": 26.1}]}, {"quantity": "the free energy of the whole reaction with the neutral reagent, between separate molecules with no explicit water at 25 °C, in kJ/mol", "methods_and_checks": ["Each cluster is a free molecule, whose name gives the bond that breaks after a dash, or as atoms 1 and 2 of its SMILES, and one step's rate isn't a film's etch rate. The functionals' values are def2-TZVPD single points by PySCF 2.15.1, in SMD water unless another continuum is named, on B3LYP-D4's structures, which a learned potential proposed, and with B3LYP-D4's vibrations. Any CCSD(T) is Psi4 1.11's DLPNO, with MP2's correction to the basis limit and ωB97M-V's solvation. The separate reactants are the cluster alone, and the etchant with its waters, each at 1 mol/L but for water, which is pure.", "Against eight measured equilibria, ωB97M-V's net reactions are 28 kJ/mol (109%) too favourable for the four in which HF replaces a borate's OH, and 6 (47%) off on average for the rest.", {"for": ["HF"], "about": "Against the NBS tables (Wagman et al., J. Phys. Chem. Ref. Data 11, Suppl. 2, 1982), ωB97M-V in SMD hydrates a lone HF 14 kJ/mol (43%) too weakly, and a water 4 kJ/mol (16%) too strongly, which by itself makes the side with HF too high."}], "members": [{"member": "water", "ωB97M-V": -7.5, "PBE0-D3(BJ)": -7.4, "r²SCAN-D4": -7.8, "LC-ωPBE-D3(BJ)": -7.5, "CCSD(T)": -6.0, "ωB97M-V in C-PCM": -3.8}, {"member": "HF", "ωB97M-V": -12.0, "PBE0-D3(BJ)": -10.8, "r²SCAN-D4": -14.8, "LC-ωPBE-D3(BJ)": -11.2, "CCSD(T)": -8.1, "ωB97M-V in C-PCM": -4.5}, {"member": "H₃PO₄", "ωB97M-V": 14.5, "PBE0-D3(BJ)": 14.6, "r²SCAN-D4": 15.4, "LC-ωPBE-D3(BJ)": 13.2, "CCSD(T)": 15.7, "ωB97M-V in C-PCM": 23.6}, {"member": "HCl", "ωB97M-V": -22.8, "PBE0-D3(BJ)": -26.9, "r²SCAN-D4": -23.9, "LC-ωPBE-D3(BJ)": -21.1, "CCSD(T)": -20.0, "ωB97M-V in C-PCM": -15.7}, {"member": "H₂O₂, keeping its O–O bond", "ωB97M-V": 24.8, "PBE0-D3(BJ)": 25.5, "r²SCAN-D4": 20.9, "LC-ωPBE-D3(BJ)": 27.6, "CCSD(T)": 24.6, "ωB97M-V in C-PCM": 27.5}], "agreement": {"margin": 4.0, "all methods": {"on_each_member's_sign": {"agree": 4, "disagree": 0, "too_close_to_tell": 1}, "on_each_pair's_order": {"agree": 8, "disagree": 0, "too_close_to_tell": 2}}, "PBE0-D3(BJ) against ωB97M-V": {"on_each_member's_sign": {"agree": 5, "disagree": 0}, "on_each_pair's_order": {"agree": 9, "disagree": 0, "too_close_to_tell": 1}, "mean_difference": -0.4, "mean_absolute_difference_as_percent_of_the_mean_size": 7.6, "mean_absolute_difference_in_changes_between_members_as_percent_of_their_mean_size": 9.2}, "r²SCAN-D4 against ωB97M-V": {"on_each_member's_sign": {"agree": 5, "disagree": 0}, "on_each_pair's_order": {"agree": 10, "disagree": 0}, "mean_difference": -1.44, "mean_absolute_difference_as_percent_of_the_mean_size": 11.0, "mean_absolute_difference_in_changes_between_members_as_percent_of_their_mean_size": 9.9}, "LC-ωPBE-D3(BJ) against ωB97M-V": {"on_each_member's_sign": {"agree": 5, "disagree": 0}, "on_each_pair's_order": {"agree": 9, "disagree": 0, "too_close_to_tell": 1}, "mean_difference": 0.8, "mean_absolute_difference_as_percent_of_the_mean_size": 8.1, "mean_absolute_difference_in_changes_between_members_as_percent_of_their_mean_size": 8.1}, "CCSD(T) against ωB97M-V": {"on_each_member's_sign": {"agree": 5, "disagree": 0}, "on_each_pair's_order": {"agree": 9, "disagree": 0, "too_close_to_tell": 1}, "mean_difference": 1.84, "mean_absolute_difference_as_percent_of_the_mean_size": 11.8, "mean_absolute_difference_in_changes_between_members_as_percent_of_their_mean_size": 8.1}, "ωB97M-V in C-PCM against ωB97M-V": {"on_each_member's_sign": {"agree": 4, "disagree": 0, "too_close_to_tell": 1}, "on_each_pair's_order": {"agree": 8, "disagree": 0, "too_close_to_tell": 2}, "mean_difference": 6.02, "mean_absolute_difference_as_percent_of_the_mean_size": 36.9, "mean_absolute_difference_in_changes_between_members_as_percent_of_their_mean_size": 13.6}}}]}